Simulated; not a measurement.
{"series": "Responses to fields and strains: ZrO2 with 1 Sc on cation sites and 1 X on cation sites, in a cell of 32 formula units, stress-free", "what_changes": "the element X", "about": "These values are gathered from the members' own records, and the series may have further members that aren't given here. A pair of members is compared in the methods that have both. The methods disagree on it if two put it in opposite orders, each by more than any stated margin, and it's otherwise too close to tell if one is within that margin. Signs are counted likewise. A percentage is null where the mean size is within the margin. Agreement between methods doesn't show that they're right.", "quantities": [{"quantity": "the polar phase's mean static permittivity", "methods_and_checks": ["DFT, for one domain at 0 K, from structures that the learned potential PET-MAD proposed. Each functional has its own relaxations. Against measurements, the static permittivity of stress-free cells in r²SCAN+rVV10 had errors of −31 to +145% (8 values) in HfO2 and its alloys and −11 to +27% (6 values) in ZrO2 and its alloys."], "members": [{"member": "Nb", "r²SCAN+rVV10": 25.5, "r²SCAN": 26.3, "PBEsol": 26.8, "LDA": 24.9, "HSE06": 25.3}, {"member": "Ta", "r²SCAN+rVV10": 25.1, "r²SCAN": 26.0, "PBEsol": 26.5, "LDA": 24.7, "HSE06": 24.9}, {"member": "V", "r²SCAN+rVV10": 27.6, "r²SCAN": 28.2, "PBEsol": 29.6, "LDA": 27.5, "HSE06": 27.0}], "agreement": {"margin": 0.3, "all methods": {"on_each_member's_sign": {"agree": 3, "disagree": 0}, "on_each_pair's_order": {"agree": 2, "disagree": 0, "too_close_to_tell": 1}}, "r²SCAN against r²SCAN+rVV10": {"on_each_member's_sign": {"agree": 3, "disagree": 0}, "on_each_pair's_order": {"agree": 2, "disagree": 0, "too_close_to_tell": 1}, "mean_difference": 0.767, "mean_absolute_difference_as_percent_of_the_mean_size": 2.9, "mean_absolute_difference_in_changes_between_members_as_percent_of_their_mean_size": 12.0}, "PBEsol against r²SCAN+rVV10": {"on_each_member's_sign": {"agree": 3, "disagree": 0}, "on_each_pair's_order": {"agree": 2, "disagree": 0, "too_close_to_tell": 1}, "mean_difference": 1.57, "mean_absolute_difference_as_percent_of_the_mean_size": 6.0, "mean_absolute_difference_in_changes_between_members_as_percent_of_their_mean_size": 28.0}, "LDA against r²SCAN+rVV10": {"on_each_member's_sign": {"agree": 3, "disagree": 0}, "on_each_pair's_order": {"agree": 2, "disagree": 0, "too_close_to_tell": 1}, "mean_difference": -0.367, "mean_absolute_difference_as_percent_of_the_mean_size": 1.4, "mean_absolute_difference_in_changes_between_members_as_percent_of_their_mean_size": 20.0}, "HSE06 against r²SCAN+rVV10": {"on_each_member's_sign": {"agree": 3, "disagree": 0}, "on_each_pair's_order": {"agree": 3, "disagree": 0}, "mean_difference": -0.333, "mean_absolute_difference_as_percent_of_the_mean_size": 1.3, "mean_absolute_difference_in_changes_between_members_as_percent_of_their_mean_size": 16.0}}}, {"quantity": "the polar phase's e33, in C/m²", "methods_and_checks": ["DFT, for one domain at 0 K, from structures that the learned potential PET-MAD proposed. Each functional has its own relaxations. Signs are for an axis along the polarisation, as counted from the fluorite structure. This quantity wasn't checked against measurements in HfO2 or ZrO2."], "members": [{"member": "Nb", "r²SCAN+rVV10": -1.66, "r²SCAN": -1.51, "PBEsol": -1.56, "LDA": -1.76, "HSE06": -1.45}, {"member": "Ta", "r²SCAN+rVV10": -1.65, "r²SCAN": -1.49, "PBEsol": -1.54, "LDA": -1.75, "HSE06": -1.42}, {"member": "V", "r²SCAN+rVV10": -1.74, "r²SCAN": -1.59, "PBEsol": -1.64, "LDA": -1.85, "HSE06": -1.51}], "agreement": {"margin": 0.015, "all methods": {"on_each_member's_sign": {"agree": 3, "disagree": 0}, "on_each_pair's_order": {"agree": 2, "disagree": 0, "too_close_to_tell": 1}}, "r²SCAN against r²SCAN+rVV10": {"on_each_member's_sign": {"agree": 3, "disagree": 0}, "on_each_pair's_order": {"agree": 2, "disagree": 0, "too_close_to_tell": 1}, "mean_difference": 0.153, "mean_absolute_difference_as_percent_of_the_mean_size": 9.1, "mean_absolute_difference_in_changes_between_members_as_percent_of_their_mean_size": 11.1}, "PBEsol against r²SCAN+rVV10": {"on_each_member's_sign": {"agree": 3, "disagree": 0}, "on_each_pair's_order": {"agree": 2, "disagree": 0, "too_close_to_tell": 1}, "mean_difference": 0.103, "mean_absolute_difference_as_percent_of_the_mean_size": 6.1, "mean_absolute_difference_in_changes_between_members_as_percent_of_their_mean_size": 11.1}, "LDA against r²SCAN+rVV10": {"on_each_member's_sign": {"agree": 3, "disagree": 0}, "on_each_pair's_order": {"agree": 2, "disagree": 0, "too_close_to_tell": 1}, "mean_difference": -0.103, "mean_absolute_difference_as_percent_of_the_mean_size": 6.1, "mean_absolute_difference_in_changes_between_members_as_percent_of_their_mean_size": 11.1}, "HSE06 against r²SCAN+rVV10": {"on_each_member's_sign": {"agree": 3, "disagree": 0}, "on_each_pair's_order": {"agree": 2, "disagree": 0, "too_close_to_tell": 1}, "mean_difference": 0.223, "mean_absolute_difference_as_percent_of_the_mean_size": 13.3, "mean_absolute_difference_in_changes_between_members_as_percent_of_their_mean_size": 22.2}}}, {"quantity": "the polar phase's d33 with its plane clamped, in pm/V", "methods_and_checks": ["DFT, for one domain at 0 K, from structures that the learned potential PET-MAD proposed. Each functional has its own relaxations. Signs are for an axis along the polarisation, as counted from the fluorite structure. This quantity wasn't checked against measurements in HfO2 or ZrO2."], "members": [{"member": "Nb", "r²SCAN+rVV10": -4.46, "r²SCAN": -3.99, "PBEsol": -4.3, "LDA": -4.73, "HSE06": -3.67}, {"member": "Ta", "r²SCAN+rVV10": -4.41, "r²SCAN": -3.93, "PBEsol": -4.25, "LDA": -4.7, "HSE06": -3.6}, {"member": "V", "r²SCAN+rVV10": -4.73, "r²SCAN": -4.3, "PBEsol": -4.59, "LDA": -5.06, "HSE06": -3.98}], "agreement": {"margin": 0.05, "all methods": {"on_each_member's_sign": {"agree": 3, "disagree": 0}, "on_each_pair's_order": {"agree": 2, "disagree": 0, "too_close_to_tell": 1}}, "r²SCAN against r²SCAN+rVV10": {"on_each_member's_sign": {"agree": 3, "disagree": 0}, "on_each_pair's_order": {"agree": 2, "disagree": 0, "too_close_to_tell": 1}, "mean_difference": 0.46, "mean_absolute_difference_as_percent_of_the_mean_size": 10.1, "mean_absolute_difference_in_changes_between_members_as_percent_of_their_mean_size": 15.6}, "PBEsol against r²SCAN+rVV10": {"on_each_member's_sign": {"agree": 3, "disagree": 0}, "on_each_pair's_order": {"agree": 2, "disagree": 0, "too_close_to_tell": 1}, "mean_difference": 0.153, "mean_absolute_difference_as_percent_of_the_mean_size": 3.4, "mean_absolute_difference_in_changes_between_members_as_percent_of_their_mean_size": 6.2}, "LDA against r²SCAN+rVV10": {"on_each_member's_sign": {"agree": 3, "disagree": 0}, "on_each_pair's_order": {"agree": 2, "disagree": 0, "too_close_to_tell": 1}, "mean_difference": -0.297, "mean_absolute_difference_as_percent_of_the_mean_size": 6.5, "mean_absolute_difference_in_changes_between_members_as_percent_of_their_mean_size": 18.7}, "HSE06 against r²SCAN+rVV10": {"on_each_member's_sign": {"agree": 3, "disagree": 0}, "on_each_pair's_order": {"agree": 2, "disagree": 0, "too_close_to_tell": 1}, "mean_difference": 0.783, "mean_absolute_difference_as_percent_of_the_mean_size": 17.3, "mean_absolute_difference_in_changes_between_members_as_percent_of_their_mean_size": 18.7}}}, {"quantity": "the tetragonal phase's mean static permittivity", "methods_and_checks": ["DFT, for one domain at 0 K, from structures that the learned potential PET-MAD proposed. Each functional has its own relaxations. Against measurements, the static permittivity of stress-free cells in r²SCAN+rVV10 had errors of −31 to +145% (8 values) in HfO2 and its alloys and −11 to +27% (6 values) in ZrO2 and its alloys."], "members": [{"member": "Nb", "r²SCAN+rVV10": 50.5, "r²SCAN": 58.9, "PBEsol": 54.0, "LDA": 41.4, "HSE06": 54.9}, {"member": "Ta", "r²SCAN+rVV10": 61.8, "r²SCAN": 98.1, "PBEsol": 64.3, "LDA": 44.2, "HSE06": 74.1}, {"member": "V", "r²SCAN+rVV10": 42.4, "r²SCAN": 48.1, "PBEsol": 45.2, "LDA": 35.9, "HSE06": 45.6}], "agreement": {"margin": 0.4, "all methods": {"on_each_member's_sign": {"agree": 3, "disagree": 0}, "on_each_pair's_order": {"agree": 3, "disagree": 0}}, "r²SCAN against r²SCAN+rVV10": {"on_each_member's_sign": {"agree": 3, "disagree": 0}, "on_each_pair's_order": {"agree": 3, "disagree": 0}, "mean_difference": 16.8, "mean_absolute_difference_as_percent_of_the_mean_size": 32.6, "mean_absolute_difference_in_changes_between_members_as_percent_of_their_mean_size": 157.7}, "PBEsol against r²SCAN+rVV10": {"on_each_member's_sign": {"agree": 3, "disagree": 0}, "on_each_pair's_order": {"agree": 3, "disagree": 0}, "mean_difference": 2.93, "mean_absolute_difference_as_percent_of_the_mean_size": 5.7, "mean_absolute_difference_in_changes_between_members_as_percent_of_their_mean_size": 5.2}, "LDA against r²SCAN+rVV10": {"on_each_member's_sign": {"agree": 3, "disagree": 0}, "on_each_pair's_order": {"agree": 3, "disagree": 0}, "mean_difference": -11.1, "mean_absolute_difference_as_percent_of_the_mean_size": 21.5, "mean_absolute_difference_in_changes_between_members_as_percent_of_their_mean_size": 57.2}, "HSE06 against r²SCAN+rVV10": {"on_each_member's_sign": {"agree": 3, "disagree": 0}, "on_each_pair's_order": {"agree": 3, "disagree": 0}, "mean_difference": 6.63, "mean_absolute_difference_as_percent_of_the_mean_size": 12.9, "mean_absolute_difference_in_changes_between_members_as_percent_of_their_mean_size": 46.9}}}, {"quantity": "the monoclinic phase's mean static permittivity", "methods_and_checks": ["DFT, for one domain at 0 K, from structures that the learned potential PET-MAD proposed. Each functional has its own relaxations. Against measurements, the static permittivity of stress-free cells in r²SCAN+rVV10 had errors of −31 to +145% (8 values) in HfO2 and its alloys and −11 to +27% (6 values) in ZrO2 and its alloys."], "members": [{"member": "Nb", "r²SCAN+rVV10": 20.1, "r²SCAN": 20.4, "PBEsol": 21.0, "LDA": 19.8, "HSE06": 19.6}, {"member": "Ta", "r²SCAN+rVV10": 19.9, "r²SCAN": 20.2, "PBEsol": 20.8, "LDA": 19.6, "HSE06": 19.4}, {"member": "V", "r²SCAN+rVV10": 20.9, "r²SCAN": 21.2, "PBEsol": 22.1, "LDA": 20.7, "HSE06": 20.4}], "agreement": {"margin": 0.2, "all methods": {"on_each_member's_sign": {"agree": 3, "disagree": 0}, "on_each_pair's_order": {"agree": 2, "disagree": 0, "too_close_to_tell": 1}}, "r²SCAN against r²SCAN+rVV10": {"on_each_member's_sign": {"agree": 3, "disagree": 0}, "on_each_pair's_order": {"agree": 2, "disagree": 0, "too_close_to_tell": 1}, "mean_difference": 0.3, "mean_absolute_difference_as_percent_of_the_mean_size": 1.5, "mean_absolute_difference_in_changes_between_members_as_percent_of_their_mean_size": 0.0}, "PBEsol against r²SCAN+rVV10": {"on_each_member's_sign": {"agree": 3, "disagree": 0}, "on_each_pair's_order": {"agree": 2, "disagree": 0, "too_close_to_tell": 1}, "mean_difference": 1.0, "mean_absolute_difference_as_percent_of_the_mean_size": 4.9, "mean_absolute_difference_in_changes_between_members_as_percent_of_their_mean_size": 30.0}, "LDA against r²SCAN+rVV10": {"on_each_member's_sign": {"agree": 3, "disagree": 0}, "on_each_pair's_order": {"agree": 2, "disagree": 0, "too_close_to_tell": 1}, "mean_difference": -0.267, "mean_absolute_difference_as_percent_of_the_mean_size": 1.3, "mean_absolute_difference_in_changes_between_members_as_percent_of_their_mean_size": 10.0}, "HSE06 against r²SCAN+rVV10": {"on_each_member's_sign": {"agree": 3, "disagree": 0}, "on_each_pair's_order": {"agree": 2, "disagree": 0, "too_close_to_tell": 1}, "mean_difference": -0.5, "mean_absolute_difference_as_percent_of_the_mean_size": 2.5, "mean_absolute_difference_in_changes_between_members_as_percent_of_their_mean_size": 0.0}}}]}